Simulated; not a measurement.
{"material": "Hf0.5Zr0.5O2 with Mg on 3.12% of the cation sites, compensating vacancies on 1.56% of the O sites and uncompensated vacancies on 3.12% of the O sites, stress-free", "series": ["Hf0.5Zr0.5O2 with 1 Mg on cation sites, 1 anion vacancy and n uncompensated anion vacancies, in a cell of 32 formula units, stress-free: the number n changes", "Fluorite oxides with 1 Mg on cation sites, 1 anion vacancy and 2 uncompensated anion vacancies, in a cell of 32 formula units, stress-free: the host changes", "Hf0.5Zr0.5O2 with 1 X on cation sites, 1 anion vacancy and 2 uncompensated anion vacancies, in a cell of 32 formula units, stress-free: the element X changes"], "method": "Plane-wave PAW DFT in our DFT code, with static nuclei, in a neutral periodic cell of 32 formula units, Zr16Hf15MgO61. Structures were searched with the learned potential PET-MAD, which also proposed the steps, and relaxed on r²SCAN+rVV10's forces at the k-point (¼, ¼, ¼). Values in r²SCAN, PBEsol and LDA are each relaxed again in that functional, on its own lattice, and HSE06's are single points on the r²SCAN+rVV10 structures. Energies, gaps and charges are taken on four k-points that include Γ, after a search for lower electronic states, which also tries spin in the main method, and in the others if the gap is narrow. A gap is between the last filled and the first empty level there, a defect's included. The smooth cutoff is centred at 570 eV, or 510 eV in HSE06. The cell's edges are free and its angles held, but for the monoclinic phase's own. The polar phase's long axis is a, its polar and spacer layers alternate along b, and its polar axis is c. Space groups are those of the pure oxides. Each phase was tested for a plateau by relaxing its atoms further, towards 0.001 eV/Å, and then its cell if they moved, and any fall of over 0.5 meV per formula unit was kept. The cations are in one fixed quasi-random arrangement. Coordinations are Hoppe's effective ones, with their weighted bond lengths. PET-MAD tried each compensating vacancy or guest anion on each site in turn, separately in each stress-free phase. Uncompensated vacancies were put in one at a time, and r²SCAN+rVV10 tried each on every distinct site of each stress-free phase. The search for the tetragonal phase leans against forms in which Hf and Zr lose their eighth bond, and of two searches for a sevenfold phase, one that keeps it whole is preferred to one that half collapses. Two cells' levels are lined up by the mean electrostatic potential at their O atoms. There is no vibrational, surface or interface energy.", "known_errors": ["The checks against measurements give mean differences, for r²SCAN+rVV10 unless another method is named. Our marks were set beforehand. A value's is in brackets, and changes between compositions or stresses have to be within 50% of their size, with 80% going the right way.", "The polar phase's lattice constants, against measured ones of HfO2 with Ce, Y or Zr and of ZrO2: 0.6% off on 16 values (mark 1%). This met our marks.", "The HSE06 gap, against a film of Hf0.5Zr0.5O2: 6% too high on 1 value (mark 10%). This met our marks.", "The tetragonal phase's energy over the monoclinic's at 0 K, against the heats of that change in hot HfO2 and ZrO2: 28% too high on 2 values (mark 30%); the change is 98% off. This missed our marks.", "Whether the dopants with which one lab found a high remanent polarisation (Y, La, Sr, Ba, Nd, Sm and Er) favour polar over monoclinic HfO2, at 6.25%, more than those with a low one (Al, Ga, In, Mg, Co and Ni): 42 of 42 pairs go the right way. This met our marks. The order within either group wasn't tested.", "Which way HfO2's phases move with more Y, Sr, Ba, Mg or Ce, against experiment: 5 of 6 go the right way. This met our marks. The wrong one is Mg's.", "Other dopants weren't checked, nor the effects of vacancies or strain.", "VASP's r²SCAN+rVV10 differs by 6% on 23 energies (of 36 meV per formula unit on average).", "In undoped crystals, on 33 energies (of 47 meV per formula unit on average), the differences from the RPA are 6% for r²SCAN+rVV10, 33% for r²SCAN, 13% for PBEsol, 35% for LDA and 50% for HSE06.", "A doped cell's stress-free phases are searched twice, the second time harder. So a lower form may remain.", "Another quasi-random arrangement of the dopants changed 84 energies between phases by 24% on average, and 28 meV per formula unit at most."], "doubts": ["Some of these results are doubtful; see the notes after them."], "energy_over_the_polar_phase_meV_per_formula_unit": {"monoclinic (P2₁/c)": {"r²SCAN+rVV10": -23.0, "r²SCAN": -39.2, "PBEsol": -38.1, "LDA": -26.1, "HSE06": -49.3, "methods_agree_on_the_sign": "yes"}, "antipolar orthorhombic (Pbca)": {"r²SCAN+rVV10": -8.5, "r²SCAN": -5.7, "PBEsol": -7.6, "LDA": -8.0, "HSE06": -3.5, "methods_agree_on_the_sign": "yes"}, "tetragonal (P4₂/nmc)": {"r²SCAN+rVV10": 27.0, "r²SCAN": 28.5, "PBEsol": 24.1, "LDA": 17.0, "HSE06": 28.0, "methods_agree_on_the_sign": "yes"}}, "lowest_of_these": {"r²SCAN+rVV10": "monoclinic", "r²SCAN": "monoclinic", "PBEsol": "monoclinic", "LDA": "monoclinic", "HSE06": "monoclinic"}, "changes": {"from": "Hf0.5Zr0.5O2 with Mg on 3.12% of the cation sites and compensating vacancies on 1.56% of the O sites, stress-free", "the monoclinic (P2₁/c) phase's energy over the polar phase's, in meV per formula unit": {"r²SCAN+rVV10": 15.1, "r²SCAN": 15.0, "PBEsol": 16.5, "LDA": 16.2, "HSE06": 16.1, "methods_agree_on_the_sign": "yes"}, "the antipolar orthorhombic (Pbca) phase's energy over the polar phase's, in meV per formula unit": {"r²SCAN+rVV10": 4.9, "r²SCAN": 4.3, "PBEsol": 3.2, "LDA": 4.5, "HSE06": 3.9, "methods_agree_on_the_sign": "yes"}, "the tetragonal (P4₂/nmc) phase's energy over the polar phase's, in meV per formula unit": {"r²SCAN+rVV10": -10.6, "r²SCAN": -12.7, "PBEsol": -11.3, "LDA": -5.6, "HSE06": -11.3, "methods_agree_on_the_sign": "yes"}, "the polar phase's gap, in eV": {"r²SCAN+rVV10": -2.38, "r²SCAN": -2.46, "PBEsol": -2.29, "LDA": -2.31, "HSE06": -2.88, "methods_agree_on_the_sign": "yes"}, "the polar phase's last filled and first empty levels, in eV": {"HSE06": [2.98, 0.09]}}, "phases": {"polar orthorhombic (Pca2₁)": {"search": "The last vacancy had 62 distinct sites, and r²SCAN+rVV10 refined 6.", "r²SCAN+rVV10": {"a_b_c_A": [5.222, 5.036, 5.063], "volume_per_cation_site_A3": 33.29, "by_element": {"Mg": {"coordination": 5.7, "bond_A": 2.121, "bader_charge_e": 1.77}, "Hf": {"coordination": 6.5, "bond_A": 2.124, "bader_charge_e": 2.66}, "Zr": {"coordination": 6.4, "bond_A": 2.141, "bader_charge_e": 2.6}, "O": {"coordination": 3.4, "bond_A": 2.133, "bader_charge_e": -1.36}}, "mean_anion_shifts_from_fluorite_A": {"tetragonal_along_a": 0.34, "polar_along_c": 0.27, "antipolar_along_c": 0.264}, "rms_shift_from_the_pure_phase_A": 0.11}, "r²SCAN": {"a_b_c_A": [5.238, 5.048, 5.078]}, "PBEsol": {"a_b_c_A": [5.213, 5.031, 5.057]}, "LDA": {"a_b_c_A": [5.167, 4.993, 5.015]}, "gap_eV": {"r²SCAN+rVV10": 1.72, "r²SCAN": 1.71, "PBEsol": 1.38, "LDA": 1.34, "HSE06": 2.37}, "lowest_sites_found": [{"what": "anion vacancy", "bonded_sites": ["Zr", "Zr", "Zr", "Zr"], "nearest_dopant_A": 4.0, "nearest_vacancy_A": 2.8}, {"what": "anion vacancy", "bonded_sites": ["Hf", "Hf", "Hf", "Zr"], "nearest_dopant_A": 5.6, "nearest_vacancy_A": 4.2}, {"what": "anion vacancy", "bonded_sites": ["Hf", "Mg", "Zr"], "nearest_dopant_A": 2.0, "nearest_vacancy_A": 2.8}]}, "monoclinic (P2₁/c)": {"search": "The last vacancy had 62 distinct sites, and r²SCAN+rVV10 refined 6.", "r²SCAN+rVV10": {"a_b_c_A": [5.276, 5.107, 5.188], "angles_deg": [90.0, 90.0, 99.1], "volume_per_cation_site_A3": 34.51, "by_element": {"Mg": {"coordination": 5.8, "bond_A": 2.128, "bader_charge_e": 1.77}, "Hf": {"coordination": 6.5, "bond_A": 2.119, "bader_charge_e": 2.68}, "Zr": {"coordination": 6.4, "bond_A": 2.137, "bader_charge_e": 2.56}, "O": {"coordination": 3.4, "bond_A": 2.13, "bader_charge_e": -1.36}}}, "r²SCAN": {"a_b_c_A": [5.306, 5.129, 5.187], "angles_deg": [90.0, 90.0, 99.3]}, "PBEsol": {"a_b_c_A": [5.276, 5.106, 5.179], "angles_deg": [90.0, 90.0, 99.4]}, "LDA": {"a_b_c_A": [5.223, 5.061, 5.145], "angles_deg": [90.0, 90.0, 99.3]}, "gap_eV": {"r²SCAN+rVV10": 0.96, "r²SCAN": 1.01, "PBEsol": 0.67, "LDA": 0.58, "HSE06": 1.47}, "last_filled_and_first_empty_levels'_shifts_from_the_polar_phase_eV": {"HSE06": [0.6, -0.29]}, "lowest_sites_found": [{"what": "anion vacancy", "bonded_sites": ["Hf", "Zr", "Zr"], "nearest_dopant_A": 4.2, "nearest_vacancy_A": 4.0}, {"what": "anion vacancy", "bonded_sites": ["Hf", "Hf", "Zr", "Zr"], "nearest_dopant_A": 6.0, "nearest_vacancy_A": 4.0}, {"what": "anion vacancy", "bonded_sites": ["Hf", "Mg", "Zr"], "nearest_dopant_A": 2.1, "nearest_vacancy_A": 4.2}]}, "antipolar orthorhombic (Pbca)": {"search": "The last vacancy had 62 distinct sites, and r²SCAN+rVV10 refined 6.", "r²SCAN+rVV10": {"a_b_c_A": [5.222, 5.01, 5.064], "volume_per_cation_site_A3": 33.12, "by_element": {"Mg": {"coordination": 5.9, "bond_A": 2.129, "bader_charge_e": 1.77}, "Hf": {"coordination": 6.5, "bond_A": 2.124, "bader_charge_e": 2.65}, "Zr": {"coordination": 6.5, "bond_A": 2.143, "bader_charge_e": 2.6}, "O": {"coordination": 3.4, "bond_A": 2.133, "bader_charge_e": -1.36}}}, "r²SCAN": {"a_b_c_A": [5.232, 5.024, 5.08]}, "PBEsol": {"a_b_c_A": [5.215, 5.004, 5.058]}, "LDA": {"a_b_c_A": [5.175, 4.965, 5.014]}, "gap_eV": {"r²SCAN+rVV10": 1.61, "r²SCAN": 1.64, "PBEsol": 1.28, "LDA": 1.22, "HSE06": 2.25}, "last_filled_and_first_empty_levels'_shifts_from_the_polar_phase_eV": {"HSE06": [0.01, -0.11]}, "lowest_sites_found": [{"what": "anion vacancy", "bonded_sites": ["Hf", "Zr", "Zr", "Zr"], "nearest_dopant_A": 4.0, "nearest_vacancy_A": 2.9}, {"what": "anion vacancy", "bonded_sites": ["Hf", "Hf", "Zr", "Zr"], "nearest_dopant_A": 5.6, "nearest_vacancy_A": 4.3}, {"what": "anion vacancy", "bonded_sites": ["Hf", "Hf", "Mg"], "nearest_dopant_A": 2.0, "nearest_vacancy_A": 2.9}]}, "tetragonal (P4₂/nmc)": {"search": "The last vacancy had 62 distinct sites, and r²SCAN+rVV10 refined 6.", "r²SCAN+rVV10": {"a_b_c_A": [5.154, 5.069, 5.08], "volume_per_cation_site_A3": 33.18, "by_element": {"Mg": {"coordination": 5.2, "bond_A": 2.118, "bader_charge_e": 1.77}, "Hf": {"coordination": 6.6, "bond_A": 2.129, "bader_charge_e": 2.71}, "Zr": {"coordination": 6.4, "bond_A": 2.15, "bader_charge_e": 2.57}, "O": {"coordination": 3.4, "bond_A": 2.141, "bader_charge_e": -1.37}}, "rms_shift_from_the_pure_phase_A": 0.28, "share_of_Hf_and_Zr_with_eight_bonds_of_those_that_vacancies_allow": 0.41}, "r²SCAN": {"a_b_c_A": [5.173, 5.08, 5.091]}, "PBEsol": {"a_b_c_A": [5.142, 5.063, 5.074]}, "LDA": {"a_b_c_A": [5.089, 5.023, 5.035]}, "gap_eV": {"r²SCAN+rVV10": 1.08, "r²SCAN": 1.1, "PBEsol": 0.79, "LDA": 0.72, "HSE06": 1.66}, "last_filled_and_first_empty_levels'_shifts_from_the_polar_phase_eV": {"HSE06": [0.82, 0.11]}, "lowest_sites_found": [{"what": "anion vacancy", "bonded_sites": ["Zr", "Zr", "Zr", "Zr"], "nearest_dopant_A": 4.1, "nearest_vacancy_A": 3.3}, {"what": "anion vacancy", "bonded_sites": ["Hf", "Zr", "Zr", "Zr"], "nearest_dopant_A": 4.3, "nearest_vacancy_A": 4.4}, {"what": "anion vacancy", "bonded_sites": ["Hf", "Hf", "Mg", "Zr"], "nearest_dopant_A": 2.1, "nearest_vacancy_A": 3.3}]}, "non-polar orthorhombic (Pbcn)": {"not_found": "The Pbcn phase wasn't found with fewer vacancies, so there was no cell to put these in."}}, "r²SCAN+rVV10_structure_of_the_polar_phase": {"cell_A": [[10.444, 0.0, 0.0], [0.0, 10.073, 0.0], [0.0, 0.0, 10.127]], "fractional_positions": {"Mg": "0.0236 0.0230 0.0108", "Hf": "0.0167 0.0112 0.4937; 0.9850 0.2364 0.7499; 0.0155 0.5058 0.5006; 0.9854 0.7439 0.2507; 0.2670 0.2417 0.4984; 0.2666 0.7423 0.4987; 0.4840 0.2416 0.2495; 0.4843 0.2399 0.7473; 0.5134 0.5039 0.0039; 0.5176 0.5088 0.5004; 0.4820 0.7400 0.2509; 0.7374 0.0088 0.7484; 0.7694 0.2366 0.9974; 0.7668 0.2418 0.4997; 0.7431 0.7343 0.0202", "Zr": "0.9849 0.2409 0.2452; 0.0104 0.5120 0.9973; 0.0000 0.7418 0.7477; 0.2323 0.0091 0.2476; 0.2274 0.0087 0.7473; 0.2638 0.2403 0.9967; 0.2332 0.5080 0.2481; 0.2338 0.5034 0.7519; 0.2594 0.7466 0.9975; 0.5174 0.0089 0.9959; 0.5166 0.0095 0.4983; 0.4816 0.7424 0.7491; 0.7390 0.0117 0.2454; 0.7369 0.5053 0.2522; 0.7368 0.5075 0.7550; 0.7686 0.7439 0.5044", "O": "0.1359 0.1482 0.1260; 0.1182 0.1475 0.3749; 0.1328 0.1443 0.6222; 0.1213 0.1452 0.8730; 0.0647 0.4138 0.1823; 0.1841 0.4113 0.4310; 0.0669 0.4050 0.6764; 0.1819 0.4151 0.9341; 0.1295 0.6463 0.1193; 0.1169 0.6463 0.3771; 0.1367 0.6455 0.6317; 0.0697 0.9073 0.1803; 0.1850 0.9109 0.4281; 0.0672 0.9102 0.6639; 0.1341 0.8747 0.9037; 0.3865 0.1059 0.1233; 0.3683 0.1085 0.3730; 0.3828 0.1046 0.6232; 0.3661 0.1036 0.8730; 0.3191 0.3419 0.1792; 0.4343 0.3411 0.4305; 0.3171 0.3353 0.6794; 0.4336 0.3401 0.9259; 0.3872 0.6081 0.1245; 0.3663 0.6059 0.3754; 0.3852 0.6056 0.6239; 0.3560 0.6111 0.8755; 0.3191 0.8426 0.1747; 0.4329 0.8409 0.4264; 0.3167 0.8410 0.6754; 0.4218 0.8490 0.9225; 0.6324 0.1443 0.1240; 0.6185 0.1454 0.3729; 0.6334 0.1457 0.6242; 0.6180 0.1450 0.8738; 0.5661 0.4135 0.1820; 0.6824 0.4099 0.4355; 0.5676 0.4118 0.6839; 0.6864 0.4132 0.9343; 0.6159 0.6445 0.3719; 0.6364 0.6437 0.6294; 0.6074 0.6448 0.8870; 0.5771 0.8940 0.1652; 0.6846 0.9092 0.4266; 0.5694 0.9088 0.6778; 0.6903 0.9064 0.9259; 0.8826 0.1066 0.1217; 0.8676 0.1071 0.3732; 0.8840 0.1061 0.6212; 0.8673 0.1041 0.8711; 0.8158 0.3379 0.1762; 0.9314 0.3420 0.4285; 0.8156 0.3400 0.6799; 0.9297 0.3453 0.9217; 0.8750 0.6067 0.1294; 0.8677 0.6071 0.3811; 0.8893 0.6036 0.6326; 0.8712 0.6443 0.8869; 0.8221 0.8418 0.1721; 0.9328 0.8432 0.4254; 0.8248 0.8420 0.6847"}}, "notes_on_the_results": {"doubts": ["The cell that is listed as tetragonal is so only on average. It has distorted with the cell's own period, and only 41% of the Hf and Zr that could have eight bonds keep them. An undistorted tetragonal phase would lie higher."]}, "run_times": ["one phase's search with PET-MAD, and its r²SCAN+rVV10 relaxations in our DFT code, 10 runs (95 atoms): 523 to 2,620 s each on 4 vCPUs (AMD EPYC).", "r²SCAN+rVV10 single points in our DFT code with a vacancy on each distinct site, and relaxations with steps from PET-MAD, 5 runs (94 atoms): 2,241 to 3,576 s each on 4 vCPUs (AMD EPYC).", "r²SCAN+rVV10 single points in our DFT code with a vacancy on each distinct site, and relaxations with steps from PET-MAD, 4 runs (93 atoms): 1,966 to 4,513 s each on 8 vCPUs (AMD EPYC, AMD EPYC 9755, Intel Xeon).", "tighter r²SCAN+rVV10 relaxations of the phases in our DFT code, 4 runs (93 atoms): 67 to 126 s each on 8 vCPUs (AMD EPYC 9755).", "r²SCAN+rVV10 single points in our DFT code, with a search for lower electronic states and Bader charges (93 atoms): 3,917 s on 8 vCPUs (AMD EPYC 9755).", "the phases, bands and saddle relaxed again in r²SCAN, in our DFT code, with steps from PET-MAD (93 atoms): 15,740 s on 8 vCPUs (AMD EPYC 9755).", "tighter r²SCAN relaxations of the phases in our DFT code (93 atoms): 427 s on 8 vCPUs (AMD EPYC 9755).", "r²SCAN single points in our DFT code, with a search for lower electronic states (93 atoms): 814 s on 8 vCPUs (AMD EPYC 9755).", "the phases, bands and saddle relaxed again in PBEsol, in our DFT code, with steps from PET-MAD (93 atoms): 5,598 s on 8 vCPUs (AMD EPYC 9755).", "tighter PBEsol relaxations of the phases in our DFT code (93 atoms): 242 s on 8 vCPUs (AMD EPYC 9755).", "PBEsol single points in our DFT code, with a search for lower electronic states (93 atoms): 337 s on 8 vCPUs (AMD EPYC 9755).", "the phases, bands and saddle relaxed again in LDA, in our DFT code, with steps from PET-MAD (93 atoms): 3,786 s on 8 vCPUs (AMD EPYC 9755).", "tighter LDA relaxations of the phases in our DFT code (93 atoms): 239 s on 8 vCPUs (AMD EPYC 9755).", "LDA single points in our DFT code, with a search for lower electronic states (93 atoms): 351 s on 8 vCPUs (AMD EPYC 9755).", "HSE06 single points in our DFT code, with a search for lower electronic states (93 atoms): 191 s on one H100."]}